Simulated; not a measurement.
{"material": "amorphous Ge₂₂As₁₁Sb₅Te₆₂", "family": "selector and phase-change alloys", "design": {"base": "Te", "second": "Ge", "second_percent": 22, "third": "As", "third_percent": 11, "fourth": "Sb", "fourth_percent": 5}, "nominal_atomic_percent": {"As": 11.0, "Ge": 22.0, "Sb": 5.0, "Te": 62.0}, "method": "One cell of this glass, which learned potentials quenched from the melt and DFT then relaxed. One cell's values scatter about the glass's. The melts were cooled under a load, which was chosen to bring six trial glasses near their measured densities. So fast a quench leaves more disorder than a real glass has, and the composition may really crystallise or unmix. VASP then calculated the cells in r²SCAN+rVV10 at one k-point, without spin. A cell counts as relaxed if no force is over 0.15 eV/Å. A learned potential proposes how the ions follow a strain or a field, and directions in which it slides are pinned. That can leave one cell's modulus a fifth too high. The moduli are Voigt's averages, an upper bound. Neighbours are counted within 0.4 Å of the sum of their covalent radii but not across four-membered rings, and their means are over the atoms. The mean bond length averages each kind of bond's median. The formation energy is from the elements' crystals and molecules, whose runs had their own cutoff and k-meshes, with no correction. The electrons' responses are plain r²SCAN's. The spectrum is of independent electrons on a finer mesh, with the empty bands raised by HSE06's shift. Tauc's line is fitted where α is 100,000 to 400,000 per cm. The index is at 1550 nm, from that spectrum alone. The index leaves out the defects' absorption, below the Tauc gap or under 0.25 eV in r²SCAN. A nearly gapless cell's index can be a fifth from the others'.", "check_against_measurements": {"summary": "Against measurements on chalcogenide films and glasses, this method's mean error, and its root-mean-square error in a change, were: density 3% low and 4% (32 cases, and 1 with no value); Young's modulus 14% low and 20% (32 cases); index 7% high and 11% (18 cases); dielectric constant κ 4% high and 24% (8 cases, and 2 with no value); Tauc gap 22% low and 29% (27 cases). Over amorphous materials of all sorts, they were 1% high and 2% for 50 bond lengths, and 1% high and 13% for 53 coordination numbers. Between like materials the Tauc gap did no better than predicting no change. There were too few cases to judge dielectric constant κ. No formation energy or thermal conductivity was compared.", "properties": {"density": {"bar": "met", "least_change_taken_as_resolved": "10%"}, "Young's modulus": {"bar": "missed, with an error in a change of 20%, against a bar of 13% and 44% for predicting no change", "least_change_taken_as_resolved": "22%"}, "refractive index": {"bar": "missed, with an error in a change of 11%, against a bar of 3.5% and 22% for predicting no change", "least_change_taken_as_resolved": "13%"}, "mean bond length": {"bar": "missed, with an error in a change of 2.7% among films, against a bar of 2% and 22% for predicting no change", "least_change_taken_as_resolved": "4%"}, "mean coordination number": {"bar": "missed, with an error in a change of 13% (15% among films), against a bar of 10% and 69% for predicting no change", "least_change_taken_as_resolved": "17%"}}, "failed": {"Tauc gap, between like materials": "an error in a change of 29%, against a bar of 9% and 24% for predicting no change"}}, "atoms_in_the_cell": {"As": 11, "Ge": 22, "Sb": 5, "Te": 62}, "density_g_per_cm3": 5.34, "youngs_modulus_gpa": 22.567, "mean_coordination": 2.72, "mean_bond_length_angstrom": 2.682, "formation_energy_ev_per_atom": 0.053, "static_dielectric_constant": 22.439, "refractive_index": 4.138, "tauc_gap_ev": 0.777, "bulk_modulus_gpa": 16.274, "shear_modulus_gpa": 8.893, "electronic_dielectric_constant": 13.821, "hse06_gap_between_levels_at_gamma_ev": 0.911, "failures": [], "structure_from_the_learned_potential": {"cubic_cell_side_angstrom": 14.981, "positions_angstrom": {"As": [[4.441, 0.536, 9.122], [12.162, 9.757, 10.953], [5.689, 13.388, 8.81], [7.853, 6.339, 12.931], [4.257, 11.583, 5.871], [14.62, 1.654, 7.039], [8.63, 2.648, 9.136], [6.568, 3.661, 8.244], [3.695, 12.04, 8.244], [9.692, 5.011, 2.795], [10.133, 10.88, 5.567]], "Ge": [[10.847, 13.142, 4.991], [12.443, 3.237, 9.291], [8.231, 11.766, 6.839], [9.316, 4.743, 10.241], [10.132, 14.781, 1.085], [0.125, 8.445, 4.947], [2.382, 2.158, 4.932], [2.628, 14.25, 7.959], [6.228, 4.514, 13.411], [9.552, 1.775, 13.112], [12.378, 7.114, 2.961], [12.31, 8.342, 14.189], [3.469, 7.134, 12.874], [1.705, 9.072, 8.378], [6.239, 13.85, 0.614], [14.474, 11.768, 9.495], [4.784, 10.584, 13.914], [2.791, 11.906, 1.113], [11.942, 14.479, 8.874], [5.267, 9.458, 6.617], [14.827, 9.836, 1.452], [13.372, 1.279, 1.145]], "Sb": [[1.383, 4.143, 13.251], [13.229, 10.443, 7.425], [1.46, 0.402, 14.646], [6.631, 10.153, 2.863], [4.47, 4.827, 4.09]], "Te": [[11.1, 6.352, 0.825], [13.697, 4.708, 12.478], [2.92, 12.469, 13.523], [0.677, 12.187, 2.497], [11.389, 5.602, 8.977], [9.422, 10.014, 3.204], [6.48, 12.872, 5.285], [7.348, 5.951, 1.997], [12.595, 12.415, 11.203], [13.767, 14.416, 14.362], [3.744, 9.418, 1.074], [5.198, 3.285, 11.335], [13.022, 13.231, 6.47], [7.043, 2.612, 0.075], [7.893, 14.766, 2.403], [5.386, 0.651, 13.871], [3.091, 4.139, 6.483], [11.949, 1.83, 7.092], [14.598, 6.061, 2.095], [14.284, 7.425, 12.398], [3.893, 7.724, 8.069], [10.989, 2.3, 0.983], [5.003, 8.998, 11.857], [0.467, 2.801, 0.995], [2.301, 14.573, 5.407], [9.965, 4.749, 12.8], [5.955, 8.005, 4.596], [7.578, 8.435, 0.771], [7.461, 1.424, 11.139], [2.806, 5.453, 10.995], [7.143, 11.641, 14.463], [14.839, 2.908, 4.64], [3.803, 2.391, 2.757], [11.798, 13.19, 2.52], [13.056, 10.783, 14.704], [1.299, 10.459, 6.16], [0.042, 3.511, 8.872], [13.084, 9.601, 3.623], [14.342, 6.4, 6.367], [7.506, 6.616, 10.342], [1.4, 10.374, 10.626], [1.803, 7.323, 3.308], [10.307, 9.016, 12.58], [10.823, 9.748, 8.734], [4.366, 5.649, 14.831], [14.535, 7.657, 8.8], [10.944, 6.093, 4.841], [11.879, 1.634, 11.275], [13.499, 0.428, 3.622], [0.354, 14.268, 9.35], [5.815, 1.414, 7.032], [1.523, 1.61, 12.096], [6.826, 3.272, 4.262], [4.348, 13.518, 2.376], [6.06, 12.723, 11.31], [8.118, 4.636, 6.309], [8.764, 12.249, 10.819], [1.444, 8.184, 14.198], [7.163, 9.96, 8.333], [9.878, 13.887, 13.683], [9.132, 13.807, 8.399], [9.296, 0.122, 5.538]]}}, "structure_relaxed_by_dft": {"cubic_cell_side_angstrom": 15.04, "positions_angstrom": {"As": [[4.524, 0.477, 9.033], [12.274, 9.75, 10.97], [5.723, 13.315, 8.836], [7.665, 6.463, 12.819], [4.387, 11.473, 5.798], [14.725, 1.699, 7.056], [8.721, 2.504, 9.21], [6.782, 3.56, 8.099], [3.745, 11.972, 8.172], [9.842, 5.245, 3.123], [10.108, 10.888, 5.445]], "Ge": [[11.027, 13.15, 5.061], [12.503, 3.186, 9.409], [8.304, 11.852, 6.889], [9.326, 4.658, 10.257], [10.139, 14.818, 1.07], [0.242, 8.291, 5.035], [2.384, 2.221, 4.924], [2.736, 14.213, 7.864], [6.09, 4.575, 13.426], [9.436, 1.841, 13.233], [12.02, 8.105, 2.482], [12.087, 7.939, 14.03], [3.434, 7.131, 13.031], [1.926, 8.901, 8.494], [6.239, 13.838, 0.573], [14.795, 11.782, 9.683], [4.789, 10.815, 13.472], [2.777, 12.113, 0.87], [12.037, 14.475, 8.954], [5.489, 9.399, 6.617], [14.902, 9.752, 1.69], [13.366, 1.502, 1.215]], "Sb": [[1.186, 4.17, 13.47], [13.556, 10.498, 7.54], [1.484, 0.351, 14.889], [6.67, 9.934, 2.772], [4.5, 5.022, 4.278]], "Te": [[11.194, 6.017, 0.732], [13.607, 4.592, 12.442], [2.611, 13.082, 13.459], [0.694, 12.231, 2.335], [11.41, 5.513, 8.968], [9.279, 11.065, 2.992], [6.533, 12.9, 5.308], [7.459, 5.738, 1.993], [12.938, 12.329, 11.46], [13.788, 14.641, 14.554], [3.73, 9.628, 0.753], [5.125, 3.348, 11.303], [13.201, 13.263, 6.609], [7.016, 2.621, 14.988], [7.851, 14.957, 2.3], [5.29, 0.602, 13.919], [3.154, 4.065, 6.595], [12.056, 1.722, 7.194], [13.965, 6.347, 1.998], [14.208, 7.344, 12.514], [4.119, 7.592, 8.038], [10.886, 2.315, 1.076], [5.331, 8.599, 12.031], [0.284, 3.152, 1.168], [2.21, 14.669, 5.343], [9.811, 4.758, 12.808], [6.617, 7.914, 4.8], [7.732, 8.213, 0.751], [7.379, 1.455, 11.197], [2.715, 5.492, 11.128], [7.151, 11.541, 14.705], [14.891, 3.029, 4.683], [3.695, 2.705, 2.728], [11.941, 13.345, 2.554], [12.424, 10.085, 0.43], [1.55, 10.238, 6.262], [0.034, 3.455, 9.023], [13.462, 9.931, 4.015], [14.48, 6.327, 6.506], [7.431, 6.452, 10.211], [1.664, 10.283, 10.716], [1.567, 7.172, 3.167], [10.268, 9.004, 12.413], [11.036, 9.932, 8.695], [4.216, 5.565, 14.983], [14.75, 7.6, 8.928], [10.432, 7.305, 4.455], [11.864, 1.637, 11.374], [13.55, 0.539, 3.687], [0.636, 14.277, 9.505], [5.945, 1.292, 6.975], [1.584, 1.62, 12.383], [6.78, 3.284, 4.225], [4.348, 13.534, 2.345], [6.157, 12.769, 11.359], [8.488, 4.303, 6.157], [8.865, 12.263, 10.849], [1.508, 8.464, 14.343], [7.185, 10.113, 8.475], [9.897, 13.978, 13.702], [9.199, 13.91, 8.407], [9.402, 0.023, 5.577]]}}, "run_times": ["melt and quench on a learned NEP in LAMMPS, and an anneal on PET-MAD-S 1.6, 6 runs (100 atoms): 812 to 1,112 s each on 4 vCPUs (AMD EPYC).", "r²SCAN+rVV10 relaxation in VASP, 6 runs (100 atoms): 1,222 to 2,436 s each on 16 vCPUs (AMD EPYC).", "r²SCAN response to a field in VASP, with no result: 93 s on 16 vCPUs (AMD EPYC).", "r²SCAN+rVV10 elastic constants in VASP, 6 runs (100 atoms): 1,032 to 1,799 s each on 16 vCPUs (AMD EPYC, Intel Xeon).", "HSE06 levels in VASP, 4 runs (100 atoms): 100 to 331 s each on 16 vCPUs (AMD EPYC).", "r²SCAN optical spectrum in VASP, 4 runs (100 atoms): 520 to 727 s each on 16 vCPUs (AMD EPYC, Intel Xeon).", "r²SCAN response to a field in VASP, 3 runs (100 atoms): 2,037 to 3,729 s each on 16 vCPUs (AMD EPYC, Intel Xeon).", "r²SCAN+rVV10 force constants in VASP, 3 runs (100 atoms): 577 to 1,121 s each on 16 vCPUs (AMD EPYC, Intel Xeon)."]}